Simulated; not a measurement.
{"formula": "CaSeO4", "space_group": "P2_1/c", "property": "relaxed structure and formation energy", "method": {"name": "r²SCAN", "program": "dft", "known_error": "On oxides and halides in our tests, it missed measured formation enthalpies by 0.07 eV per atom and volumes by 1% on average. Its competing phases and elements may have used one too. Put on one zero, their energies agreed within 0.13 meV per atom in nine of ten, but about one magnetic run in fifty ended in another state."}, "notes": ["A learned potential took the relaxation's first steps, and DFT finished it. No distortion of lower symmetry was looked for, except any that an order of spins or orbitals brings, so the crystal may be unstable against one.", "The hull is built from a list of measured and predicted phases of these elements, in the same method. Most of those were relaxed by a learned potential and then loosely by DFT, which in a few left the potential's cell as it was.", "A label such as O1 counts that element's sites, in the structure's order.", "The formation energy is relative to fcc Ca, trigonal Se and O₂ molecules.", "A real form can lie above another if it is made at high pressure or temperature. DFT can also misrank two forms, as r²SCAN puts rutile above anatase, and hcp Co above bcc.", "The gap in r²SCAN is typically 20 to 30% too narrow, by our tests."], "values": {"formation_energy_eV_per_atom": -1.807, "energy_above_hull_meV_per_atom": 8, "cohesive_energy_eV_per_atom": 4.47, "band_gap_eV": 4.54, "gap_is_direct": true, "least_direct_gap_eV": 4.54, "density_g_per_cm3": 3.87, "volume_Å3_per_atom": 13.1, "magnetic_order": "none", "dimensions_of_bonding": 3, "is_polar": false, "nearest_neighbours_Å": {"Se–O": 1.64, "Ca–O": 2.4}, "neighbours": {"Ca": "9 O (8 at 2.40 to 2.56 and 1 at 3.07 Å) [1 more O at 3.36 Å]", "Se": "4 O (1 at 1.64 and 3 at 1.65 Å) [SeO₄ tetrahedron, angles 102 to 115°]", "O1": "1 Se at 1.65 Å and 3 Ca (1 at 2.47, 1 at 2.56 and 1 at 3.07 Å)", "O2": "1 Se at 1.65 Å and 2 Ca at 2.51 and 2.56 Å", "O3": "1 Se at 1.65 Å and 2 Ca at 2.40 and 2.54 Å", "O4": "1 Se at 1.64 Å and 2 Ca at 2.45 and 2.54 Å"}, "shortest_distances_of_other_pairs_Å": {"Ca–Se": 3.23}, "lowest_mixture_of_other_formulas": [{"formula": "CaSeO3", "space_group": "P2_1/c", "share_of_atoms": 0.833, "formation_energy_eV_per_atom": -2.038, "structure_is_from": "the Materials Project"}, {"formula": "O2", "space_group": "C2/m", "share_of_atoms": 0.167, "formation_energy_eV_per_atom": -0.028, "structure_is_from": "the Materials Project"}], "energy_above_that_mixture_meV_per_atom": -104}, "measured": ["Measured on CaSeO4 (tetragonal, I41/a): density 3.93 g/cm³.", "Measured on CaSeO4 (phase not stated): formation enthalpy -1120 kJ/mol.", "Measured on CaSeO4 (phase not stated): formation enthalpy -1.935 eV/atom."], "structure": {"cell": {"a": 6.691, "b": 7.088, "c": 8.316, "beta": 127.12}, "sites": [["Ca", "4e", 0.1876, 0.149, 0.2788], ["Se", "4e", 0.3107, 0.6621, 0.195], ["O", "4e", 0.1197, 0.6546, 0.607], ["O", "4e", 0.1772, 0.5008, 0.2438], ["O", "4e", 0.3432, 0.6018, 0.0208], ["O", "4e", 0.3993, 0.2095, 0.1131]], "relaxed_in": "r²SCAN", "before_relaxation": {"source": "a calculated one from the Materials Project", "space_group": "P2_1/c", "cell": {"a": 6.698, "b": 7.094, "c": 8.319, "beta": 126.97}, "sites": [["Ca", "4e", 0.1869, 0.1497, 0.2789], ["Se", "4e", 0.3097, 0.6621, 0.1947], ["O", "4e", 0.1168, 0.655, 0.6068], ["O", "4e", 0.1769, 0.5001, 0.2448], ["O", "4e", 0.3423, 0.602, 0.0198], ["O", "4e", 0.3999, 0.2103, 0.1139]]}}, "notes_on_the_results": {"notes": ["Through its 9 O, Ca shares edges with 6 Ca and 2 Se, and corners with 5 Se. Through its 4 O, Se shares edges with 2 Ca, and corners with 5 Ca.", "The crystal lies 8 meV per atom above another structure of this formula, one from the Materials Project in space group Cmce. That structure has a formation energy of −1.815 eV per atom and 13.8 Å³ per atom, and is listed with 24 atoms in its primitive cell. On its own mesh of k-points, that structure's gap is 4.5 eV in r²SCAN. The Materials Project or the COD lists a sample in that space group.", "The relaxed crystal is itself among the listed phases, one from the Materials Project, and the Materials Project or the COD lists a sample in its space group.", "No moments survive from a start with parallel spins.", "The band gap is direct, at Γ."]}, "run_times": {"relaxation_and_ground_state": ["r²SCAN single point, 2 runs (24 atoms): 5 s (36 k-points, spin-polarised) and 10 s (126 k-points) on 16 vCPUs (AMD EPYC).", "r²SCAN relaxation (24 atoms, 36 k-points, 5 steps): 11 s on 16 vCPUs (Intel Xeon).", "r²SCAN single point with band energies (24 atoms, 36 k-points, bands at 93 k-points): 16 s on 16 vCPUs (AMD EPYC).", "r²SCAN single point with band energies (24 atoms, 36 k-points, bands at 5 k-points): 15 s on 4 vCPUs (AMD EPYC).", "Together these used 12 vCPU-minutes."]}}